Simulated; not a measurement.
{"formula": "Ba2PdSn3", "space_group": "Fmmm", "property": "relaxed structure and formation energy", "method": {"name": "r²SCAN", "program": "dft", "known_error": "On alloys and other crystals with few anions or none in our tests, it missed measured formation enthalpies by 0.05 eV per atom and volumes by 1.5% on average. Its competing phases and elements may have used any of our builds. Put on one zero, their energies agreed within 0.13 meV per atom in nine of ten, but about one magnetic run in fifty ended in another state."}, "notes": ["A learned potential took the relaxation's first steps, and DFT finished it. No distortion of lower symmetry was looked for, except any that an order of spins or orbitals brings, so the crystal may be unstable against one.", "The values with spin–orbit coupling rest on a further run, with no atom moved. All the others leave it out.", "The hull is built from a list of measured and predicted phases of these elements, in the same method. Most of those were relaxed by a learned potential and then loosely by DFT, which in a few left the potential's cell as it was.", "In our tests the cohesive energies of 22 transition metals missed by 0.4 eV per atom on average, and a compound carries its elements' errors in proportion.", "The states at the Fermi level are averaged over about 0.1 eV.", "A label such as Ba1 counts that element's sites, in the structure's order.", "The formation energy is relative to bcc Ba, fcc Pd (ferromagnetic in r²SCAN, unlike the real metal; the moments lower that metal by about 10 meV per Pd atom) and grey Sn.", "Our list of phases has no other structure of this formula, so none was compared.", "r²SCAN puts grey tin, the reference for Sn, about 0.1 eV per atom too far below white tin, the metal (against the real difference in Mehl et al., arXiv:2010.07168). So a metal's formation energy can be about 0.1 eV too high for each Sn atom, as our fit to measured intermetallics also finds, with a wide scatter. That changes its energy above the hull only where elemental Sn is a competing phase."], "values": {"formation_energy_eV_per_atom": -0.757, "energy_above_hull_meV_per_atom": 24, "cohesive_energy_eV_per_atom": 3.75, "band_gap_eV": 0.0, "states_at_fermi_level_per_eV_per_atom": 0.54, "unenhanced_sommerfeld_coefficient_mJ_per_K2_per_mol_of_atoms": 1.27, "density_g_per_cm3": 6.15, "volume_Å3_per_atom": 33.2, "magnetic_order": "none", "formation_energy_with_spin_orbit_eV_per_atom": -0.758, "band_gap_with_spin_orbit_eV": 0.0, "states_at_fermi_level_with_spin_orbit_per_eV_per_atom": 0.55, "dimensions_of_bonding": 3, "is_polar": false, "nearest_neighbours_Å": {"Pd–Sn": 2.64, "Ba–Sn": 3.69}, "neighbours": {"Ba1": "8 Sn at 3.70 Å and 4 Pd at 3.74 Å", "Ba2": "10 Sn (4 at 3.69, 4 at 3.82 and 2 at 3.83 Å) and 2 Pd at 3.74 Å", "Pd": "3 Sn (1 at 2.64 and 2 at 2.65 Å) and 6 Ba at 3.74 Å", "Sn1": "1 Pd at 2.64 Å, 2 Sn at 2.86 Å and 6 Ba (4 at 3.70 and 2 at 3.83 Å)", "Sn2": "1 Pd at 2.65 Å, 2 Sn at 2.86 Å and 6 Ba (2 at 3.69, 2 at 3.70 and 2 at 3.82 Å)"}, "lowest_mixture_of_other_formulas": [{"formula": "BaPdSn2", "space_group": "Cmcm", "share_of_atoms": 0.667, "formation_energy_eV_per_atom": -0.748, "structure_is_by_analogy": true}, {"formula": "BaSn", "space_group": "Cmcm", "share_of_atoms": 0.333, "formation_energy_eV_per_atom": -0.846, "structure_is_from": "the Materials Project"}], "energy_above_that_mixture_meV_per_atom": 24}, "structure": {"cell": {"a": 9.529, "b": 10.122, "c": 16.521}, "sites": [["Ba", "8f", 0.25, 0.25, 0.25], ["Ba", "8h", 0, 0.2491, 0], ["Pd", "8i", 0, 0, 0.167], ["Sn", "8i", 0, 0, 0.3268], ["Sn", "16n", 0.2403, 0, 0.0866]], "relaxed_in": "r²SCAN", "before_relaxation": {"source": "a calculated one from the Alexandria database", "space_group": "Fmmm", "cell": {"a": 9.606, "b": 10.111, "c": 16.641}, "sites": [["Ba", "8f", 0.25, 0.25, 0.25], ["Ba", "8h", 0, 0.2495, 0], ["Pd", "8i", 0, 0, 0.1672], ["Sn", "8i", 0, 0, 0.3271], ["Sn", "16n", 0.2401, 0, 0.0866]]}}, "notes_on_the_results": {"notes": ["The relaxed crystal is itself among the listed phases, one from Alexandria.", "No moments survive from a start with parallel spins."]}, "run_times": {"relaxation_and_ground_state": ["The learned potential PET-MAD, first guess at the structure, which DFT may not use (12 atoms): 16 s on 4 vCPUs (AMD EPYC).", "r²SCAN single point, 3 runs (12 atoms): from 10 s (75 k-points, light settings) to 21 s (32 k-points, spin-polarised) on 4 vCPUs (AMD EPYC), summing to 51 s.", "r²SCAN single point (12 atoms, 243 k-points): 13 s on 16 vCPUs (AMD EPYC).", "r²SCAN relaxation, 2 runs (12 atoms): 20 s (128 k-points, 6 steps) and 22 s (243 k-points, 5 steps) on 16 vCPUs (AMD EPYC).", "r²SCAN single point with band energies (12 atoms, 128 k-points, bands at 102 k-points): 20 s on 16 vCPUs (AMD EPYC).", "r²SCAN single point with density of states (12 atoms, 45 k-points, 360-point k-mesh for the density of states): 13 s on 16 vCPUs (AMD EPYC).", "r²SCAN+SOC single point with density of states (12 atoms, 45 k-points, 360-point k-mesh for the density of states): 30 s on 16 vCPUs (AMD EPYC).", "Together these used 36 vCPU-minutes."]}}